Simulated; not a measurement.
{"formula": "CaPd4In2Ga", "space_group": "R-3m", "property": "orbital make-up of the electronic states", "method": {"name": "r²SCAN, with Löwdin's projections of the states", "program": "our DFT code", "known_error": "In our tests on 61 crystals, our DFT code and VASP agreed within 0.05 eV on a centre and 1 point on a share nine times in ten, but another choice of orbitals often changes a share by 10 to 60% of itself, and typically moves a centre by 0.1 eV, or by 0.3 for an early metal's d and 0.7 for a metal's p."}, "notes": ["Our DFT code projects the states on free atoms' orbitals, made orthogonal by Löwdin's method, and our own script averages over energy, so counts and shares are approximate.", "A shell's centre is the mean energy of the middle 80% of its filled states, over all its element's atoms, and its marks are the means around their 10% and 90% points. Its count includes its share of the bonds, so a formally empty shell has one too.", "Energies are from the Fermi level, and states are counted down to −12 eV, or −17 for In 5s, In 5p, Ga 4s and Ga 4p. A shell may have gaps between its marks, so its centre is a mean and needn't be a level. Weight in a distant band can pull a mark far out, and the centre too.", "Densities of states are of both spins, and are converged to about 5%, except beside narrow peaks and in dips. Those at the Fermi level are averaged over about 0.1 eV, so beside a steep edge they take in its tail.", "The rest of the states lies in shells that aren't named, such as most elements' outer s, or in no orbital, as between the atoms. Most metals' empty p shells aren't projected on, so their neighbours' counts and shares take in part of that weight.", "The empty d shell of Ca is projected on for the shares, and not for the counts.", "The d shell of Ca is wide enough to take in part of the neighbours' states, so its weight at the Fermi level can be too high.", "These states are calculated without spin–orbit coupling, which would split In 5p."], "structure": {"cell": {"a": 4.586, "c": 23.756}, "sites": [["Ca", "3a", 0, 0, 0], ["Pd", "6c", 0, 0, 0.1318], ["Pd", "6c", 0, 0, 0.3968], ["In", "6c", 0, 0, 0.2501], ["Ga", "3b", 0, 0, 0.5]], "relaxed_in": "r²SCAN", "starting_structure": "a calculated one from the Alexandria database"}, "values": {"filled_shells": {"Pd 4d": {"electrons_per_atom": 9.4, "centre_eV": -3.25, "lower_mark_eV": -4.7, "upper_mark_eV": -2.0}, "In 5s": {"electrons_per_atom": 1.2, "centre_eV": -6.13, "lower_mark_eV": -8.0, "upper_mark_eV": -1.7}, "In 5p": {"electrons_per_atom": 2.2, "centre_eV": -2.99, "lower_mark_eV": -6.1, "upper_mark_eV": -0.5}, "Ga 4s": {"electrons_per_atom": 1.1, "centre_eV": -7.29, "lower_mark_eV": -9.1, "upper_mark_eV": -2.3}, "Ga 4p": {"electrons_per_atom": 2.1, "centre_eV": -4.0, "lower_mark_eV": -7.2, "upper_mark_eV": -0.8}}, "states_at_the_fermi_level_per_eV_per_atom": 0.33, "mean_states_per_eV_per_atom_in_ranges_from_the_fermi_level": {"−1.5 to 0 eV": 0.38, "−0.3 to 0 eV": 0.32, "0 to 0.3 eV": 0.32, "0 to 1.5 eV": 0.36}, "shares_at_the_fermi_level_percent": {"Pd 4d": 31, "In 5p": 28, "Ca 3d": 10, "Ga 4p": 9, "In 5s": 7, "Ga 4s": 2, "the rest": 12}, "states_at_the_fermi_level_per_eV_per_atom_of_its_element": {"Ca 3d": 0.26, "Pd 4d": 0.2, "In 5s": 0.088, "In 5p": 0.37, "Ga 4s": 0.062, "Ga 4p": 0.24}}, "ground_state": {"method": "r²SCAN", "program": "our DFT code", "energy_above_hull_meV_per_atom": 75, "magnetic_order": "none"}, "notes_on_the_results": {"notes": ["Within 1.5 eV of the Fermi level the density of states, per eV and atom and averaged over about 0.1 eV, is highest (0.50) at −0.80 eV. Within 1.5 eV of the Fermi level it is lowest (0.23) at −1.40 eV."]}, "run_times": {"this_property": ["Our DFT code, r²SCAN single point with density of states, 2 runs (8 atoms, 9×9×9 k-mesh, 17×17×17 k-mesh for the density of states): 30 to 33 s each on 16 vCPUs (AMD EPYC).", "Of these, the runs added for the analysis of the shells (methods run: r²SCAN) used 8.8 vCPU-minutes.", "Of these, the runs added for the analysis of the Fermi level (methods run: r²SCAN) used 8.0 vCPU-minutes.", "A calculation may also rest on runs that weren't added for it."]}}